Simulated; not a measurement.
{"formula": "Co3(AsO4)2", "space_group": "I-4", "property": "Bader charges", "method": {"name": "r²SCAN+U (U = 2.3 eV on Co), with Bader's analysis of the density", "program": "our DFT code", "known_error": "In our tests on over 100 crystals, our DFT code's and VASP's mean charges of an element differed by 0.01 e in the median, and by about 0.3 e at most, in perchlorates, where our DFT code's match a calculation with all the electrons."}, "notes": ["Sites are numbered by element in the order of the structure's list, and are given only where an element's atoms differ by 0.05 e or more.", "A Bader charge is not an oxidation state: in a salt it's usually smaller, and in an alloy it also counts how the atoms share the space.", "Our own script averages the atoms' charges, and gives any maximum of the density on a bond between two like atoms of a non-metal or metalloid to those atoms.", "The remaining notes are on the crystal's structure and ground state.", "In our tests on oxides, the gap in r²SCAN with a U missed measured ones by 0.5 eV on average, and was about as often too wide as too narrow.", "r²SCAN+U can choose the wrong magnetic order, or give one to a crystal that really has none."], "caution": "The crystal's structure or ground state is in some doubt; see the notes after the results.", "values": {"mean_charges_e": {"Co": 1.47, "As": 2.81, "O": -1.25}, "charges_of_unlike_sites_e": {"Co1": 1.42, "Co2": 1.49, "Co3": 1.48, "Co4": 1.46}, "mean_basin_volumes_Å3": {"Co": 9.3, "As": 7.6, "O": 13.0}}, "structure": {"cell": {"a": 6.885, "c": 18.664}, "sites": [["Co", "2a", 0, 0, 0], ["Co", "4e", 0, 0, 0.2729], ["Co", "4f", 0, 0.5, 0.0226], ["Co", "8g", 0.2463, 0.2459, 0.3734], ["As", "2b", 0, 0, 0.5], ["As", "2c", 0, 0.5, 0.25], ["As", "8g", 0.1546, 0.7535, 0.8741], ["O", "8g", 0.0043, 0.2732, 0.9467], ["O", "8g", 0.0103, 0.2045, 0.8086], ["O", "8g", 0.0421, 0.2715, 0.0995], ["O", "8g", 0.0504, 0.2192, 0.6423], ["O", "8g", 0.0461, 0.292, 0.2953], ["O", "8g", 0.0583, 0.2091, 0.4567]], "relaxed_in": "r²SCAN+U (U = 2.3 eV on Co)", "starting_structure": "a calculated one from the Materials Project"}, "ground_state": {"method": "r²SCAN+U", "program": "our DFT code", "energy_above_hull_meV_per_atom": 13, "magnetic_order": "ferrimagnetic", "kind_of_order_is_decided_in_this_method": false}, "notes_on_the_results": {"notes": ["The remaining notes are on the crystal's structure and ground state.", "The crystal lies 13 meV per atom above another structure of this formula, one from the Materials Project in space group P2_1/c.", "The magnetic order is undecided, since the lowest states are too close to rank with confidence."]}, "run_times": {"this_property": ["Our DFT code, r²SCAN+U single point with Bader charges (39 atoms, 100 k-points, spin-polarised): 8.2 min on 16 vCPUs (Intel Xeon)."]}}